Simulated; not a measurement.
{"material": "AlN/Al₀.₈₁₂₅Ga₀.₁₈₇₅N on Al₀.₈₁₂₅Ga₀.₁₈₇₅N(0001)", "family": "junctions of wurtzite nitrides and oxides", "design": {"substrate": "Al0.8125Ga0.1875N", "face": "0001", "first": "AlN", "second": "Al0.8125Ga0.1875N"}, "junction": "AlN/Al₀.₈₁₂₅Ga₀.₁₈₇₅N on Al₀.₈₁₂₅Ga₀.₁₈₇₅N(0001)", "substrate": "Al0.8125Ga0.1875N", "face": "0001", "method": "VASP. Each layer is strained to the substrate's lattice and relaxed in r²SCAN+rVV10. Its band edges are HSE06's, plus the shift that spin–orbit coupling gives the valence edge in r²SCAN. A superlattice of the two, relaxed in r²SCAN, lines them up. An alloy's conduction edge is the centre of its lowest unfolded valley.", "check_against_measurements": {"summary": "Against ten measured wurtzite junctions, all with GaN or ZnO as one side, changes in the barrier for holes were worse than predicting none. That comes from ScAlN on GaN, which missed a second-hand value (Jin et al., 2020, as quoted by Lonergan et al., 2026) by 0.79 eV. Our DFT code gives the same barrier within 0.01, and the cause is unchecked. Scandium was left out of these rules after that was seen. The other nine missed by 0.07 on average, where their measured barriers average only 0.11 and none is over 0.25, so they miss the bar too. Of four barriers for electrons, two came out at about half the measured value, and one at over twice it. Larger barriers are unchecked, and the gaps weren't scored.", "properties": {"barrier for electrons": {"bar": "missed, with only four measured junctions against the six needed, which were 0.18 eV off on barriers that average 0.33", "least_change_taken_as_resolved": "0.35 eV"}, "barrier for holes": {"bar": "missed, with an error in a change of 0.25 eV, or 0.09 without one junction with scandium, where predicting no change has 0.17 and the bar is half of that", "least_change_taken_as_resolved": "0.35 eV"}}, "failed": {"barrier for holes, counting one junction with scandium, which was then left out of the family": "an error in a change of 0.25 eV, against a bar of 0.09 and 0.17 for predicting no change"}}, "limits": "The atoms are at rest and the interfaces abrupt. Each layer is taken as coherent and uniform, whether or not it could be grown so. This method's gaps are mostly too small, by up to about 0.3 eV in cubic III–V compounds, 0.5 in cubic II–VI ones and 0.9 in ZnO, so it can close a narrow gap that is really open. On this polar face the layers' polarisation gives them fields. The barriers are the steps at the interfaces, without those. An alloy's small cell can split its top valence bands without any strain, which lifts its valence edge. The small cell also mixes the valleys, so the conduction edge can lie 0.3 eV above the cell's lowest level, and is then uncertain by about 0.1. The line-up is the mean over two cuts of the alloy's cell, of which the first is shown.", "definition": "A barrier is the step in energy that a carrier meets in passing from the first layer into the second, as the mean of the superlattice's two interfaces. For electrons it is the second layer's conduction edge less the first's, and for holes the first layer's valence edge less the second's.", "barriers_eV": {"HSE06": {"electrons": -0.365, "holes": -0.078}, "HSE06 with spin–orbit coupling": {"electrons": -0.365, "holes": -0.08}}, "alignment_as_calculated": "of type I, with both carriers in the second layer, though its smaller barrier is near enough to zero for the method's error to change the type", "fields_along_0001_in_the_superlattices_layers_MV_per_cm": [1.4, -1.6], "first_layer": {"material": "AlN", "cell": "four atoms", "unstrained_a_by_Vegards_law_A": 3.102, "mean_strain_in_plane_percent": 0.48, "strain_along_growth_axis_percent": -0.28, "mean_tensile_stress_in_plane_GPa": 2.3, "mean_bond_lengths_A": {"Al–N": 1.893}, "band_gap_eV": {"HSE06": 5.531, "HSE06 with spin–orbit coupling": 5.531}, "HSE06_valleys_above_conduction_edge_eV": {"Γ": [-0.0], "U": [0.74, 0.74, 0.74], "K": [0.81], "M": [1.56, 1.56, 1.56]}, "r2SCAN_splitting_of_top_two_valence_bands_eV": 0.286, "structure_before_relaxing": {"cell_A": [[3.117, 0.0, 0.0], [-1.558, 2.699, 0.0], [0.0, 0.0, 4.956]], "symbols": ["Al", "N", "Al", "N"], "positions_A": [[-0.0, 1.8, 1.239], [-0.0, 1.8, 3.097], [1.558, 0.9, 3.717], [1.558, 0.9, 0.619]]}, "structure_after_relaxing": {"cell_A": [[3.117, 0.0, 0.0], [-1.558, 2.699, 0.0], [0.0, 0.0, 4.956]], "symbols": ["Al", "N", "Al", "N"], "positions_A": [[0.0, 1.8, 1.219], [-0.0, 1.8, 3.118], [1.558, 0.9, 3.697], [1.558, 0.9, 0.639]]}}, "second_layer": {"material": "Al0.8125Ga0.1875N", "cell": "one special quasirandom structure of 32 atoms", "unstrained_a_by_Vegards_law_A": 3.117, "mean_strain_in_plane_percent": 0.0, "strain_along_growth_axis_percent": 0.1, "mean_tensile_stress_in_plane_GPa": 0.2, "mean_bond_lengths_A": {"Al–N": 1.89, "Ga–N": 1.941}, "band_gap_eV": {"HSE06": 5.088, "HSE06 with spin–orbit coupling": 5.086}, "HSE06_valleys_above_conduction_edge_eV": {"Γ": [0.0], "U": [1.02, 1.01, 1.01], "K": [1.25], "M": [1.87, 1.83, 1.83]}, "r2SCAN_splitting_of_top_two_valence_bands_by_strain_and_the_cells_low_symmetry_eV": 0.054, "structure_before_relaxing": {"cell_A": [[6.234, 0.0, 0.0], [-3.117, 5.399, 0.0], [0.0, 0.0, 10.02]], "symbols": ["Al", "N", "Al", "N", "Al", "N", "Al", "N", "Al", "N", "Al", "N", "Al", "N", "Ga", "N", "Ga", "N", "Al", "N", "Al", "N", "Al", "N", "Ga", "N", "Al", "N", "Al", "N", "Al", "N"], "positions_A": [[-0.0, 1.8, 1.252], [-0.0, 1.8, 3.131], [1.558, 0.9, 3.758], [1.558, 0.9, 0.626], [-0.0, 1.8, 6.262], [-0.0, 1.8, 8.141], [1.558, 0.9, 8.768], [1.558, 0.9, 5.636], [-1.558, 4.499, 1.252], [-1.558, 4.499, 3.131], [-0.0, 3.599, 3.758], [-0.0, 3.599, 0.626], [-1.558, 4.499, 6.262], [-1.558, 4.499, 8.141], [-0.0, 3.599, 8.768], [-0.0, 3.599, 5.636], [3.117, 1.8, 1.252], [3.117, 1.8, 3.131], [4.676, 0.9, 3.758], [4.676, 0.9, 0.626], [3.117, 1.8, 6.262], [3.117, 1.8, 8.141], [4.676, 0.9, 8.768], [4.676, 0.9, 5.636], [1.558, 4.499, 1.252], [1.558, 4.499, 3.131], [3.117, 3.599, 3.758], [3.117, 3.599, 0.626], [1.558, 4.499, 6.262], [1.558, 4.499, 8.141], [3.117, 3.599, 8.768], [3.117, 3.599, 5.636]]}, "structure_after_relaxing": {"cell_A": [[6.234, 0.0, 0.0], [-3.117, 5.399, 0.0], [0.0, 0.0, 10.03]], "symbols": ["Al", "N", "Al", "N", "Al", "N", "Al", "N", "Al", "N", "Al", "N", "Al", "N", "Ga", "N", "Ga", "N", "Al", "N", "Al", "N", "Al", "N", "Ga", "N", "Al", "N", "Al", "N", "Al", "N"], "positions_A": [[0.002, 1.794, 1.252], [-0.001, 1.796, 3.155], [1.555, 0.898, 3.758], [1.524, 0.88, 0.624], [0.001, 1.798, 6.245], [0.003, 1.761, 8.132], [1.556, 0.898, 8.751], [1.558, 0.9, 5.652], [-1.563, 4.503, 1.252], [-1.562, 4.5, 3.155], [-0.006, 3.596, 3.755], [-0.032, 3.58, 0.683], [-1.559, 4.501, 6.245], [-1.59, 4.521, 8.132], [-0.003, 3.598, 8.757], [-0.003, 3.597, 5.656], [3.118, 1.8, 1.244], [3.118, 1.8, 3.204], [4.679, 0.904, 3.771], [4.711, 0.92, 0.6], [3.115, 1.798, 6.253], [3.113, 1.797, 8.158], [4.677, 0.901, 8.737], [4.675, 0.903, 5.663], [1.567, 4.504, 1.258], [1.562, 4.501, 3.215], [3.123, 3.6, 3.771], [3.152, 3.62, 0.6], [1.558, 4.499, 6.241], [1.589, 4.516, 8.136], [3.119, 3.6, 8.737], [3.119, 3.597, 5.663]]}}, "superlattice_before_relaxing": {"cell_A": [[6.234, 0.0, 0.0], [-3.117, 5.399, 0.0], [0.0, 0.0, 29.914]], "symbols": ["Al", "N", "Al", "N", "Al", "N", "Al", "N", "Al", "N", "Al", "N", "Al", "N", "Al", "N", "Al", "N", "Al", "N", "Al", "N", "Al", "N", "Al", "N", "Al", "N", "Al", "N", "Al", "N", "Al", "N", "Al", "N", "Al", "N", "Al", "N", "Al", "N", "Al", "N", "Al", "N", "Al", "N", "Al", "N", "Al", "N", "Al", "N", "Al", "N", "Al", "N", "Al", "N", "Al", "N", "Ga", "N", "Ga", "N", "Al", "N", "Al", "N", "Al", "N", "Ga", "N", "Al", "N", "Al", "N", "Al", "N", "Al", "N", "Al", "N", "Al", "N", "Al", "N", "Ga", "N", "Al", "N", "Ga", "N", "Al", "N"], "positions_A": [[0.0, 1.8, 1.219], [0.0, 1.8, 3.118], [1.558, 0.9, 3.697], [1.558, 0.9, 0.639], [0.0, 1.8, 6.176], [0.0, 1.8, 8.074], [1.558, 0.9, 8.654], [1.558, 0.9, 5.596], [0.0, 1.8, 11.132], [0.0, 1.8, 13.03], [1.558, 0.9, 13.61], [1.558, 0.9, 10.552], [-1.558, 4.499, 1.219], [-1.558, 4.499, 3.118], [-0.0, 3.599, 3.697], [-0.0, 3.599, 0.639], [-1.558, 4.499, 6.176], [-1.558, 4.499, 8.074], [-0.0, 3.599, 8.654], [-0.0, 3.599, 5.596], [-1.558, 4.499, 11.132], [-1.558, 4.499, 13.03], [-0.0, 3.599, 13.61], [-0.0, 3.599, 10.552], [3.117, 1.8, 1.219], [3.117, 1.8, 3.118], [4.676, 0.9, 3.697], [4.676, 0.9, 0.639], [3.117, 1.8, 6.176], [3.117, 1.8, 8.074], [4.676, 0.9, 8.654], [4.676, 0.9, 5.596], [3.117, 1.8, 11.132], [3.117, 1.8, 13.03], [4.676, 0.9, 13.61], [4.676, 0.9, 10.552], [1.558, 4.499, 1.219], [1.558, 4.499, 3.118], [3.117, 3.599, 3.697], [3.117, 3.599, 0.639], [1.558, 4.499, 6.176], [1.558, 4.499, 8.074], [3.117, 3.599, 8.654], [3.117, 3.599, 5.596], [1.558, 4.499, 11.132], [1.558, 4.499, 13.03], [3.117, 3.599, 13.61], [3.117, 3.599, 10.552], [0.002, 1.794, 16.12], [-0.001, 1.796, 18.024], [1.555, 0.898, 18.627], [1.524, 0.88, 15.493], [0.001, 1.798, 21.114], [0.003, 1.761, 23.001], [1.556, 0.898, 23.62], [1.558, 0.9, 20.521], [-1.563, 4.503, 16.12], [-1.562, 4.5, 18.024], [-0.006, 3.596, 18.624], [-0.032, 3.58, 15.552], [-1.559, 4.501, 21.114], [-1.59, 4.521, 23.001], [-0.003, 3.598, 23.626], [-0.003, 3.597, 20.525], [3.118, 1.8, 16.113], [3.118, 1.8, 18.073], [4.679, 0.904, 18.64], [4.711, 0.92, 15.469], [3.115, 1.798, 21.122], [3.113, 1.797, 23.027], [4.677, 0.901, 23.606], [4.675, 0.903, 20.532], [1.567, 4.504, 16.127], [1.562, 4.501, 18.084], [3.123, 3.6, 18.64], [3.152, 3.62, 15.469], [1.558, 4.499, 21.11], [1.589, 4.516, 23.005], [3.119, 3.6, 23.606], [3.119, 3.597, 20.532], [0.002, 1.794, 26.151], [-0.001, 1.796, 28.054], [1.555, 0.898, 28.657], [1.524, 0.88, 25.523], [-1.563, 4.503, 26.151], [-1.562, 4.5, 28.054], [-0.006, 3.596, 28.654], [-0.032, 3.58, 25.582], [3.118, 1.8, 26.143], [3.118, 1.8, 28.103], [4.679, 0.904, 28.67], [4.711, 0.92, 25.499], [1.567, 4.504, 26.158], [1.562, 4.501, 28.114], [3.123, 3.6, 28.67], [3.152, 3.62, 25.499]]}, "superlattice_after_relaxing": {"cell_A": [[6.234, 0.0, 0.0], [-3.117, 5.399, 0.0], [0.0, 0.0, 29.914]], "symbols": ["Al", "N", "Al", "N", "Al", "N", "Al", "N", "Al", "N", "Al", "N", "Al", "N", "Al", "N", "Al", "N", "Al", "N", "Al", "N", "Al", "N", "Al", "N", "Al", "N", "Al", "N", "Al", "N", "Al", "N", "Al", "N", "Al", "N", "Al", "N", "Al", "N", "Al", "N", "Al", "N", "Al", "N", "Al", "N", "Al", "N", "Al", "N", "Al", "N", "Al", "N", "Al", "N", "Al", "N", "Ga", "N", "Ga", "N", "Al", "N", "Al", "N", "Al", "N", "Ga", "N", "Al", "N", "Al", "N", "Al", "N", "Al", "N", "Al", "N", "Al", "N", "Al", "N", "Ga", "N", "Al", "N", "Ga", "N", "Al", "N"], "positions_A": [[0.001, 1.801, 1.225], [0.001, 1.8, 3.118], [1.559, 0.9, 3.701], [1.557, 0.899, 0.637], [-0.0, 1.799, 6.176], [-0.001, 1.799, 8.071], [1.558, 0.9, 8.653], [1.559, 0.9, 5.595], [0.001, 1.8, 11.129], [0.002, 1.801, 13.022], [1.555, 0.898, 13.613], [1.558, 0.9, 10.547], [-1.557, 4.499, 1.225], [-1.557, 4.5, 3.118], [0.001, 3.6, 3.701], [-0.003, 3.598, 0.633], [-1.559, 4.499, 6.176], [-1.559, 4.499, 8.071], [-0.0, 3.599, 8.652], [0.0, 3.599, 5.595], [-1.558, 4.5, 11.129], [-1.556, 4.5, 13.022], [-0.004, 3.597, 13.612], [-0.0, 3.599, 10.546], [3.117, 1.8, 1.221], [3.117, 1.799, 3.116], [4.676, 0.9, 3.698], [4.679, 0.902, 0.643], [3.118, 1.8, 6.176], [3.117, 1.8, 8.071], [4.675, 0.9, 8.655], [4.676, 0.9, 5.593], [3.115, 1.799, 11.134], [3.114, 1.798, 13.03], [4.678, 0.901, 13.602], [4.675, 0.899, 10.551], [1.558, 4.499, 1.218], [1.558, 4.499, 3.114], [3.117, 3.599, 3.698], [3.121, 3.601, 0.643], [1.559, 4.499, 6.176], [1.559, 4.499, 8.071], [3.117, 3.599, 8.655], [3.117, 3.599, 5.593], [1.557, 4.498, 11.133], [1.555, 4.497, 13.03], [3.119, 3.601, 13.602], [3.116, 3.599, 10.551], [0.001, 1.8, 16.123], [-0.001, 1.8, 18.029], [1.554, 0.897, 18.628], [1.523, 0.88, 15.513], [0.002, 1.797, 21.114], [0.003, 1.761, 23.003], [1.556, 0.898, 23.616], [1.558, 0.899, 20.524], [-1.557, 4.5, 16.123], [-1.559, 4.498, 18.029], [-0.005, 3.596, 18.632], [-0.035, 3.579, 15.513], [-1.56, 4.502, 21.114], [-1.59, 4.52, 23.003], [-0.003, 3.597, 23.626], [-0.003, 3.597, 20.532], [3.117, 1.8, 16.125], [3.118, 1.8, 18.084], [4.68, 0.904, 18.641], [4.711, 0.92, 15.491], [3.115, 1.798, 21.119], [3.114, 1.798, 23.027], [4.677, 0.902, 23.604], [4.676, 0.902, 20.535], [1.558, 4.499, 16.127], [1.559, 4.499, 18.088], [3.123, 3.601, 18.641], [3.152, 3.62, 15.491], [1.559, 4.499, 21.111], [1.589, 4.517, 23.008], [3.119, 3.599, 23.604], [3.119, 3.598, 20.535], [0.002, 1.793, 26.148], [0.0, 1.796, 28.052], [1.554, 0.897, 28.654], [1.524, 0.88, 25.522], [-1.563, 4.504, 26.148], [-1.562, 4.501, 28.052], [-0.005, 3.596, 28.647], [-0.033, 3.58, 25.584], [3.118, 1.8, 26.141], [3.118, 1.8, 28.104], [4.681, 0.904, 28.665], [4.711, 0.921, 25.499], [1.567, 4.504, 26.15], [1.562, 4.501, 28.11], [3.123, 3.602, 28.665], [3.153, 3.619, 25.499]]}, "run_times": ["r²SCAN+rVV10 relaxation of a strained layer in VASP, 2 runs (4 to 32 atoms): 79 to 763 s each on 16 vCPUs (AMD EPYC, Intel Xeon).", "r²SCAN and HSE06 levels of a strained layer in VASP, 2 runs (4 to 32 atoms): 89 to 1,240 s each on 16 vCPUs (AMD EPYC).", "r²SCAN levels of a strained layer, without and with spin–orbit coupling, in VASP, 2 runs (4 to 32 atoms): 29 to 383 s each on 16 vCPUs (AMD EPYC).", "r²SCAN relaxation of the superlattice in VASP, 2 runs (96 atoms): 608 to 619 s each on 60 vCPUs (Intel Xeon)."]}